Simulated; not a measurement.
{"formula": "CaZnGe2O6", "space_group": "C2/c", "property": "point defect", "of": {"defect": "O vacancy", "site": ["O", "8f", 0.1372, 0.2631, 0.6564]}, "method": {"name": "DD-RSH-CAM supercell at one k-point, with the atoms held where r²SCAN left them after a search in PBEsol, and corrected for its size", "program": "VASP 6.6.1, with our DFT code for the band gap and the permittivities, and pydefect 0.10.1 for the correction", "known_error": "Seven anion vacancies' levels were 0.2 eV from measured ones on average."}, "notes": ["Only the nearest neighbours are listed, so longer bonds may be left out.", "In our tests on nine oxides of Zn, Cd or main-group metals, DD-RSH-CAM's gap was always wider than the measured one, by 0.7 eV on average. So this gap may be too wide, and levels may lie nearer one edge or both than is given.", "The remaining notes are on the crystal's structure and ground state.", "The gap in r²SCAN is typically 20 to 30% too narrow, by our tests."], "caution": "Some of these results are doubtful; see the notes after them.", "values": {"host_band_gap_eV": 6.35, "stable_charges": [2, 0], "further_charges_may_be_stable": true, "transition_levels": [{"charges": "+2/0", "above_valence_band_eV": 4.02, "below_conduction_band_eV": 2.33}]}, "structure": {"cell": {"a": 10.173, "b": 8.958, "c": 5.434, "beta": 105.26}, "sites": [["Ca", "4e", 0, 0.1956, 0.25], ["Zn", "4e", 0, 0.5916, 0.25], ["Ge", "8f", 0.2157, 0.0986, 0.7732], ["O", "8f", 0.1085, 0.4076, 0.1343], ["O", "8f", 0.1372, 0.2631, 0.6564], ["O", "8f", 0.1413, 0.0294, 0.0153]], "relaxed_in": "r²SCAN", "starting_structure": "a measured one from the Crystallography Open Database"}, "ground_state": {"method": "r²SCAN", "program": "our DFT code", "energy_above_hull_meV_per_atom": 10, "magnetic_order": "none"}, "notes_on_the_results": {"notes": ["Charges from +2 to 0 were calculated, in a supercell of 80 atoms whose images lie 10.2 Å apart. There, at one mean-value k-point, away from Γ, VASP relaxed ten defect structures with PBEsol, and then, with r²SCAN, the best at each charge that the defect held. A relaxation stops, often at its first step in the second functional, once it is predicted to gain under 4 meV more in the first or 8 meV in the second, and that gain is counted. One that runs out of steps may have up to 50 meV left. The size correction (after Kumagai and Oba) uses a static permittivity of 9.9 to 10.4 by axis. Of three sites it is on the one that is lowest at a charge of +2, by 0.91 and 2.19 eV in PBEsol. Its other charges were started only there, and on another site its levels may differ.", "VASP then ran DD-RSH-CAM on three of the defect's structures and on the perfect cell, with the atoms held. Those are the states that were stable in r²SCAN or might become so, and the hybrid hasn't tested any other charge. The valence-band top is the perfect cell's highest level, moved by r²SCAN's step from its k-point to the true top, and the gap of 6.3 eV is DD-RSH-CAM's by our DFT code. DD-RSH-CAM's share of exact exchange falls from 100% at short range to 29% at long range, which is the inverse of the crystal's electronic permittivity, and is half way between at 0.3 Å.", "As the Fermi level rises through the gap, the defect's charge goes from +2 to 0. (+2/0) lies 4.02 eV above the valence-band top and 2.33 eV below the conduction-band bottom. It takes more than one electron at once (negative U), and there the charge +1 lies 0.88 eV higher. No negative state was found to be stable in the gap.", "Counting from the valence-band top, the study from r²SCAN's energies, in HSE06's gap of 4.5 eV, has (+2/0) at 2.40 eV. That puts (+2/0) 2.10 eV below HSE06's conduction-band bottom.", "At a charge of +2, one Ge atom nearby moves 1.2 Å away from the site, and then has 4 O at 1.72 to 1.85 Å. At a charge of 0, its nearest Ge (at first 1.72 Å away) moves about 0.3 Å inwards, and its nearest Zn (at first 2.07 Å away) moves about 0.2 Å outwards.", "At a charge of 0, DD-RSH-CAM leaves a force of 1.4 eV/Å, net of any in the perfect cell, on an atom, so that state might gain up to some tenths of an eV by relaxing.", "No run was made at a negative charge, since the search stops where PBEsol shows no level of the defect's own for more electrons, so such a state isn't ruled out."]}, "run_times": {"this_property": ["Our DFT code, r²SCAN DFPT permittivity and Born charges with their ground state (20 atoms, 45 k-points, further k-points of its own for the field's response): 22 s on 16 vCPUs (AMD EPYC).", "Our DFT code, RPA@r²SCAN dielectric matrix at one q-point with its ground state (20 atoms, 2 k-points, 996 empty bands, 150 eV screening cutoff): 33 s on 16 vCPUs (Intel Xeon).", "Our DFT code, DD-RSH-CAM single point (20 atoms, 30 k-points): 37 s on 16 vCPUs (AMD EPYC).", "Our DFT code, DD-RSH-CAM's screened stand-in single point with band energies (20 atoms, 30 k-points, bands at 1 k-point): 95 s on 16 vCPUs (Intel Xeon).", "Our DFT code, r²SCAN single point (20 atoms, 45 k-points): 20 s on 4 vCPUs (Intel Xeon Platinum 8488C).", "Our DFT code, HSE06 single point with band energies (20 atoms, 30 k-points, bands at 1 k-point): 74 s on 16 vCPUs (Intel Xeon).", "Our DFT code, r²SCAN single point with band energies (20 atoms, 90 k-points, bands at 4 k-points): 11 s on 4 vCPUs (AMD EPYC).", "Our DFT code, r²SCAN DFPT Γ-point phonons, permittivity and Born charges with their ground state (20 atoms, 45 k-points, further k-points of its own for the field's response): 44 s on 16 vCPUs (AMD EPYC).", "pydefect, finite-size charge corrections, 10 runs: 2 to 3 s each on 4 vCPUs, summing to 21 s.", "Its runs, timed or not, include those on the perfect crystal, and the semilocal search for the defect's structures."]}}